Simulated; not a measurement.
{"formula": "U(HPO3)2", "space_group": "P-3m1", "property": "magnetic ground state among collinear orders", "method": {"name": "r²SCAN+rVV10", "program": "dft", "known_error": "On compounds of Ce, Yb and the actinides in our tests, it told rightly whether a magnet has a net moment or is an antiferromagnet in 29 of 41, and gave moments to 30 of 43 that have no magnetic order."}, "notes": ["The moments are spins alone, and a site's is that within a sphere whose radius is about 0.4 of its atom's shortest bond.", "The values with spin–orbit coupling rest on a further run, with no atom moved and the spins started along c. All the others leave it out.", "A partly filled 5f shell has several states in r²SCAN, and a calculation can end in one that is up to 0.1 eV per atom above the lowest, with another gap and another ranking of the magnetic orders.", "The moments on uranium are the spins alone, without the orbital moment, which opposes the spin and is usually as large or larger. The real moments on uranium, and their order, may be quite different, or they may vanish.", "The fillings of the 5f orbitals in these states weren't compared, so some of the difference between them may not be a coupling of the spins.", "r²SCAN puts the filled 5f levels of uranium too high and the empty ones too low, so the real gap may be much wider than r²SCAN's, as it was by 1.5 to 2 eV in our tests of three dioxides.", "With spin–orbit coupling a gap in r²SCAN+rVV10 is usually too narrow, so it needn't be nearer the real one than the gap without."], "caution": "Some of these results are doubtful; see the notes after them.", "structure": {"cell": {"a": 5.768, "c": 5.17}, "sites": [["U", "1a", 0, 0, 0], ["H", "2d", "1/3", "2/3", 0.4046], ["P", "2d", "1/3", "2/3", 0.675], ["O", "6i", 0.1873, 0.8127, 0.7615]], "relaxed_in": "r²SCAN+rVV10", "starting_structure": "a calculated one from the Open Quantum Materials Database"}, "values": {"magnetic_order": "antiferromagnetic", "kind_of_order_is_decided_in_this_method": true, "net_moment_μB_per_formula_unit": 0.0, "site_moments_μB": {"U": [1.68, -1.68]}, "with_spin_orbit": {"sizes_of_spin_moments_μB": {"U": 1.57}}, "without_it_on_the_same_k_points": {"sizes_of_spin_moments_μB": {"U": 1.68}}, "list_of_orders_from_another_structure_or_filling": [{"order": "the ground state's order (spins opposed in none of the U–U pairs at 5.27 Å and 2/3 at 5.72 Å)", "energy_meV_per_magnetic_atom": -38}, {"order": "spins opposed in all of the U–U pairs at 5.27 Å and 2/3 at 5.72 Å", "energy_meV_per_magnetic_atom": -38}, {"order": "spins opposed in all of the U–U pairs at 5.27 Å and none at 5.72 Å", "energy_meV_per_magnetic_atom": -0.1}, {"order": "parallel spins", "energy_meV_per_magnetic_atom": 0}]}, "ground_state": {"method": "r²SCAN+rVV10", "program": "dft", "energy_above_hull_meV_per_atom": 6}, "notes_on_the_results": {"notes": ["By their coarse meshes of k-points, the list's energies can be several meV off.", "The runs in the list of orders had another structure, spin state or filling of the orbitals than the ground state, so their energies don't measure the coupling of its spins.", "Spins are parallel out to 5.17 Å, and opposed in 2/3 of the U–U pairs at 5.77 Å and in 2/3 at 7.75 Å. The spins form alternating (100) layers, 5.0 Å apart.", "This is the lowest state found from five collinear starts. The list's distances and energies, per U, are from rougher runs with fewer k-points, on the structure to which parallel spins first relaxed. With the two compared states relaxed and with the full k-points, this state lies 31 meV per U below parallel spins. The list leaves out the state without moments, which lies at +972.", "Parallel spins gain 21 meV per U by a distortion that changes the crystal's symmetry, to which an opposed order led, and the comparison allows for that. Much of that gain may come from another filling of the f orbitals, and not from the atoms' moves.", "In its magnetic order, a distortion strains the crystal by up to 1.3% and shifts atoms by up to 0.04 Å, which is averaged out in the structure that is given."]}}